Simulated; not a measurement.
{"formula": "Y2O2Te", "space_group": "P6_3/mmc", "property": "band gap", "method": {"name": "HSE06, without phonons or spin–orbit coupling, but for the values that name the coupling", "program": "dft", "known_error": "In our tests on 150 semiconductors to which it gave 1 to 4 eV, HSE06 missed the measured gap by 0.3 eV on average, and was up to about 1 eV too narrow in ionic ones."}, "notes": ["The change that spin–orbit coupling makes to the gap is from HSE06 made self-consistent with it.", "In our tests on 16 gaps under 4 eV, HSE06 with the coupling was 0.2 eV narrower than measured on average, and it can be 1 eV narrower in an ionic crystal."], "caution": "The crystal's structure or ground state is in some doubt; see the notes after the results.", "values": {"band_gap_eV": 1.5, "gap_type": "direct", "valence_top_at": "Γ", "conduction_bottom_at": "Γ", "least_direct_gap_eV": 1.5, "band_gap_with_spin_orbit_eV": 1.19, "least_direct_gap_with_spin_orbit_eV": 1.19}, "structure": {"cell": {"a": 3.906, "c": 14.388}, "sites": [["Y", "4f", "1/3", "2/3", 0.0973], ["O", "4f", "1/3", "2/3", 0.5597], ["Te", "2b", 0, 0, 0.25]], "relaxed_in": "r²SCAN", "starting_structure": "a guess, made by putting other elements into another crystal's structure, and relaxing or resizing it with learned potentials"}, "ground_state": {"method": "r²SCAN", "program": "dft", "energy_above_hull_meV_per_atom": 82, "band_gap_eV": 1.09, "band_gap_with_spin_orbit_eV": 0.81, "magnetic_order": "none"}, "notes_on_the_results": {"notes": ["The remaining notes are on the crystal's structure and ground state.", "The crystal lies 82 meV per atom above another structure of this formula, one from the Materials Project in space group I4/mmm."]}, "run_times": {"this_property": ["HSE06 single point with band energies, 2 runs (10 atoms): 12 s (50 k-points, bands at 1 k-point) and 58 s (98 k-points, bands at 2 k-points) on 16 vCPUs.", "HSE06+SOC single point with band energies (10 atoms, 50 k-points, bands at 1 k-point): 71 s on 16 vCPUs (Intel Xeon).", "Together these used 38 vCPU-minutes."]}}